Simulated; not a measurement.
{"material": "amorphous Al₂Sr₂O₅ on 4H-SiC", "family": "amorphous insulators on GaN and silicon carbide", "design": {"channel": "4H-SiC", "host": "Sr", "guest": "Al", "share": 0.5, "nitrogen": 0}, "what": "one periodic stack of amorphous Al₂Sr₂O₅ and 4H-SiC(0001), with two interfaces", "formula": "Al24Sr24C120H24O72Si120", "method": "Quenched from the melt with the learned potential PET-MAD, and partly relaxed in r²SCAN with the channel's inner planes held. The barriers use this stack's line-up, HSE06 edges for the channel, and dielectric-dependent PBE0 edges for the vibrating glass. The channel is two mirrored halves, whose backs are capped with hydrogen and face each other across a gap.", "check_against_measurements": {"summary": "Barriers for holes were compared with 18 photoemission values from three groups, mostly of simple oxides on GaN. A change of insulator within one group's values was 0.63 eV off, against 1.03 eV for predicting no change, but among the metal oxides alone it was hardly better than predicting no change. Barriers for electrons failed the same check (1.6 eV off, no better than no change), and oxynitrides, the interface's own dipole and the other properties are unchecked.", "properties": {"barrier for holes": {"bar": "missed, with an error in a change of 0.63 eV, where 0.5 was allowed and predicting no change gives 1.03", "least_change_taken_as_resolved": "0.65 eV"}}, "failed": {"barrier for electrons": "an error in a change of 1.63 eV, against a bar of 0.50 and 1.60 for predicting no change"}}, "known_limit": "Against 12 measured cases on GaN and SiC, ten of this method's conduction edges were within about 0.8 eV, as often high as low. MgO's was about 3 eV too low, and that of an oxide of Al and Ti 1.5 eV too high. So a change in the barrier for electrons between insulators was no better than predicting none.", "caveats": ["By our own rule, a cell is partly crystallised if its cations' strongest Bragg peak is over half a perfect crystal's. Glassy ones have 0.15 to 0.4 of it, and some lie between.", "The hybrid's gaps of these glasses can miss those of real films by about 2 eV either way. Silica's is 9.9 eV against a measured 8.9 (Afanas'ev and Stesmans, 2000), and MgO's barriers on GaN are 2.3 eV for holes and 0.1 for electrons, against a measured 1.2 and 2.8 (Supardan and colleagues, 2019)."], "against_photoemission": "This very pair wasn't compared. In the check's Al₂O₃ on 4H-SiC, the insulator's conduction edge over the channel's valence edge is 0.82 eV below one group's measured value, and the barrier for holes is 0.71 eV above one group's measured value. In the check's Al₂Hf₂O₇ on 4H-SiC, the insulator's conduction edge over the channel's valence edge is 0.24 eV below one group's measured value, and the barrier for holes is 1.01 eV above one group's measured value. This design may miss by another amount.", "quench_ps": 13.8, "partly_crystallised": false, "strongest_bragg_peak_of_the_cations": 0.17, "barriers_ev": {"electrons": 1.963, "holes": 1.045}, "r2scan_gap_at_one_k_point_ev": 0.136, "largest_force_left_ev_angstrom": 0.075, "structure_from_learned_potential": {"lattice_angstrom": [[9.228, 5.328, 0.0], [-9.228, 5.328, 0.0], [0.0, 0.0, 48.388]], "sites_fractional": [["Si", 0.9975, 0.5027, 0.5663], ["Si", 0.1716, 0.8375, 0.5656], ["Si", 0.0042, 0.0029, 0.5674], ["Si", 0.1642, 0.3349, 0.5655], ["Si", 0.3361, 0.6695, 0.5671], ["Si", 0.335, 0.1726, 0.5678], ["Si", 0.5019, 0.5056, 0.5663], ["Si", 0.6723, 0.841, 0.5645], ["Si", 0.506, 0.0032, 0.5674], ["Si", 0.6644, 0.3386, 0.5687], ["Si", 0.8398, 0.6733, 0.5676], ["Si", 0.8365, 0.1738, 0.5644], ["C", 0.1687, 0.668, 0.5541], ["C", 0.3395, 0.0058, 0.5545], ["C", 0.1681, 0.1692, 0.5539], ["C", 0.3335, 0.5023, 0.5536], ["C", 0.5021, 0.836, 0.5531], ["C", 0.5009, 0.338, 0.554], ["C", 0.6715, 0.6723, 0.554], ["C", 0.8383, 0.0063, 0.5534], ["C", 0.6678, 0.1724, 0.5541], ["C", 0.8313, 0.503, 0.5543], ["C", 0.0035, 0.8371, 0.553], ["C", 0.0004, 0.3382, 0.5522], ["Si", 0.167, 0.6666, 0.5146], ["Si", 0.3347, 0.0014, 0.5148], ["Si", 0.1671, 0.1667, 0.5146], ["Si", 0.3333, 0.5003, 0.5144], ["Si", 0.4998, 0.8336, 0.5141], ["Si", 0.5002, 0.334, 0.5147], ["Si", 0.6677, 0.6674, 0.5144], ["Si", 0.8345, 0.0009, 0.514], ["Si", 0.6663, 0.168, 0.5145], ["Si", 0.8324, 0.5004, 0.5148], ["Si", 0.0004, 0.8338, 0.5143], ["Si", 0.9999, 0.3342, 0.5137], ["C", 0.1667, 0.5, 0.5014], ["C", 0.3333, 0.8333, 0.5014], ["C", 0.1667, 1.0, 0.5014], ["C", 0.3333, 0.3333, 0.5014], ["C", 0.5, 0.6667, 0.5014], ["C", 0.5, 0.1667, 0.5014], ["C", 0.6667, 0.5, 0.5014], ["C", 0.8333, 0.8333, 0.5014], ["C", 0.6667, 1.0, 0.5014], ["C", 0.8333, 0.3333, 0.5014], ["C", 0.0, 0.6667, 0.5014], ["C", 0.0, 0.1667, 0.5014], ["Si", 0.1667, 0.5, 0.4623], ["Si", 0.3333, 0.8333, 0.4623], ["Si", 0.1667, 1.0, 0.4623], ["Si", 0.3333, 0.3333, 0.4623], ["Si", 0.5, 0.6667, 0.4623], ["Si", 0.5, 0.1667, 0.4623], ["Si", 0.6667, 0.5, 0.4623], ["Si", 0.8333, 0.8333, 0.4623], ["Si", 0.6667, 1.0, 0.4623], ["Si", 0.8333, 0.3333, 0.4623], ["Si", 0.0, 0.6667, 0.4623], ["Si", 0.0, 0.1667, 0.4623], ["C", 0.1667, 0.6667, 0.4492], ["C", 0.3333, 0.0, 0.4492], ["C", 0.1667, 0.1667, 0.4492], ["C", 0.3333, 0.5, 0.4492], ["C", 0.5, 0.8333, 0.4492], ["C", 0.5, 0.3333, 0.4492], ["C", 0.6667, 0.6667, 0.4492], ["C", 0.8333, 0.0, 0.4492], ["C", 0.6667, 0.1667, 0.4492], ["C", 0.8333, 0.5, 0.4492], ["C", 0.0, 0.8333, 0.4492], ["C", 0.0, 0.3333, 0.4492], ["Si", 0.1667, 0.6667, 0.4102], ["Si", 0.3333, 0.0, 0.4102], ["Si", 0.1667, 0.1667, 0.4102], ["Si", 0.3333, 0.5, 0.4102], ["Si", 0.5, 0.8333, 0.4102], ["Si", 0.5, 0.3333, 0.4102], ["Si", 0.6667, 0.6667, 0.4102], ["Si", 0.8333, 0.0, 0.4102], ["Si", 0.6667, 0.1667, 0.4102], ["Si", 0.8333, 0.5, 0.4102], ["Si", 0.0, 0.8333, 0.4102], ["Si", 0.0, 0.3333, 0.4102], ["C", 1.0, 0.5, 0.3973], ["C", 0.1667, 0.8333, 0.3973], ["C", 0.0, 0.0, 0.3973], ["C", 0.1667, 0.3333, 0.3973], ["C", 0.3333, 0.6667, 0.3973], ["C", 0.3333, 0.1667, 0.3973], ["C", 0.5, 0.5, 0.3973], ["C", 0.6667, 0.8333, 0.3973], ["C", 0.5, 1.0, 0.3973], ["C", 0.6667, 0.3333, 0.3973], ["C", 0.8333, 0.6667, 0.3973], ["C", 0.8333, 0.1667, 0.3973], ["Si", 1.0, 0.5, 0.3582], ["Si", 0.1667, 0.8333, 0.3582], ["Si", 0.0, 0.0, 0.3582], ["Si", 0.1667, 0.3333, 0.3582], ["Si", 0.3333, 0.6667, 0.3582], ["Si", 0.3333, 0.1667, 0.3582], ["Si", 0.5, 0.5, 0.3582], ["Si", 0.6667, 0.8333, 0.3582], ["Si", 0.5, 1.0, 0.3582], ["Si", 0.6667, 0.3333, 0.3582], ["Si", 0.8333, 0.6667, 0.3582], ["Si", 0.8333, 0.1667, 0.3582], ["C", 0.1667, 0.6667, 0.3452], ["C", 0.3333, 0.0, 0.3452], ["C", 0.1667, 0.1667, 0.3452], ["C", 0.3333, 0.5, 0.3452], ["C", 0.5, 0.8333, 0.3452], ["C", 0.5, 0.3333, 0.3452], ["C", 0.6667, 0.6667, 0.3452], ["C", 0.8333, 0.0, 0.3452], ["C", 0.6667, 0.1667, 0.3452], ["C", 0.8333, 0.5, 0.3452], ["C", 0.0, 0.8333, 0.3452], ["C", 0.0, 0.3333, 0.3452], ["H", 0.1667, 0.6667, 0.3231], ["H", 0.3333, 0.0, 0.3231], ["H", 0.1667, 0.1667, 0.3231], ["H", 0.3333, 0.5, 0.3231], ["H", 0.5, 0.8333, 0.3231], ["H", 0.5, 0.3333, 0.3231], ["H", 0.6667, 0.6667, 0.3231], ["H", 0.8333, 0.0, 0.3231], ["H", 0.6667, 0.1667, 0.3231], ["H", 0.8333, 0.5, 0.3231], ["H", 0.0, 0.8333, 0.3231], ["H", 0.0, 0.3333, 0.3231], ["Si", 0.999, 0.5017, 0.9988], ["Si", 0.1696, 0.8322, 0.0021], ["Si", 0.0036, 0.0038, 0.0084], ["Si", 0.1679, 0.3391, 0.998], ["Si", 0.3326, 0.6628, 0.0005], ["Si", 0.3314, 0.1634, 0.9995], ["Si", 0.5016, 0.4986, 0.9982], ["Si", 0.663, 0.8295, 0.005], ["Si", 0.4982, 0.0001, 1.0], ["Si", 0.6709, 0.3395, 0.9986], ["Si", 0.8357, 0.6787, 0.9984], ["Si", 0.8284, 0.1631, 0.9987], ["C", 0.1671, 0.6644, 0.0138], ["C", 0.3339, 0.9997, 0.0141], ["C", 0.1682, 0.1718, 0.0131], ["C", 0.3356, 0.5, 0.0129], ["C", 0.4986, 0.834, 0.0135], ["C", 0.4998, 0.3319, 0.0122], ["C", 0.667, 0.6658, 0.0135], ["C", 0.8325, 0.9982, 0.0135], ["C", 0.6653, 0.1674, 0.0122], ["C", 0.8349, 0.5085, 0.0121], ["C", 0.0035, 0.8365, 0.0137], ["C", 0.9967, 0.3317, 0.012], ["Si", 0.1667, 0.6654, 0.0522], ["Si", 0.3344, 0.0006, 0.0524], ["Si", 0.168, 0.1688, 0.0527], ["Si", 0.3334, 0.4998, 0.0516], ["Si", 0.4993, 0.8332, 0.0527], ["Si", 0.5003, 0.333, 0.0513], ["Si", 0.6662, 0.6653, 0.0524], ["Si", 0.8329, 0.0002, 0.0533], ["Si", 0.6664, 0.1677, 0.0515], ["Si", 0.8332, 0.5014, 0.0513], ["Si", 0.0004, 0.8326, 0.0531], ["Si", 0.9993, 0.3337, 0.0512], ["C", 0.1667, 0.5, 0.0649], ["C", 0.3333, 0.8333, 0.0649], ["C", 0.1667, 1.0, 0.0649], ["C", 0.3333, 0.3333, 0.0649], ["C", 0.5, 0.6667, 0.0649], ["C", 0.5, 0.1667, 0.0649], ["C", 0.6667, 0.5, 0.0649], ["C", 0.8333, 0.8333, 0.0649], ["C", 0.6667, 1.0, 0.0649], ["C", 0.8333, 0.3333, 0.0649], ["C", 0.0, 0.6667, 0.0649], ["C", 0.0, 0.1667, 0.0649], ["Si", 0.1667, 0.5, 0.1041], ["Si", 0.3333, 0.8333, 0.1041], ["Si", 0.1667, 1.0, 0.1041], ["Si", 0.3333, 0.3333, 0.1041], ["Si", 0.5, 0.6667, 0.1041], ["Si", 0.5, 0.1667, 0.1041], ["Si", 0.6667, 0.5, 0.1041], ["Si", 0.8333, 0.8333, 0.1041], ["Si", 0.6667, 1.0, 0.1041], ["Si", 0.8333, 0.3333, 0.1041], ["Si", 0.0, 0.6667, 0.1041], ["Si", 0.0, 0.1667, 0.1041], ["C", 0.1667, 0.6667, 0.1171], ["C", 0.3333, 0.0, 0.1171], ["C", 0.1667, 0.1667, 0.1171], ["C", 0.3333, 0.5, 0.1171], ["C", 0.5, 0.8333, 0.1171], ["C", 0.5, 0.3333, 0.1171], ["C", 0.6667, 0.6667, 0.1171], ["C", 0.8333, 0.0, 0.1171], ["C", 0.6667, 0.1667, 0.1171], ["C", 0.8333, 0.5, 0.1171], ["C", 0.0, 0.8333, 0.1171], ["C", 0.0, 0.3333, 0.1171], ["Si", 0.1667, 0.6667, 0.1561], ["Si", 0.3333, 0.0, 0.1561], ["Si", 0.1667, 0.1667, 0.1561], ["Si", 0.3333, 0.5, 0.1561], ["Si", 0.5, 0.8333, 0.1561], ["Si", 0.5, 0.3333, 0.1561], ["Si", 0.6667, 0.6667, 0.1561], ["Si", 0.8333, 0.0, 0.1561], ["Si", 0.6667, 0.1667, 0.1561], ["Si", 0.8333, 0.5, 0.1561], ["Si", 0.0, 0.8333, 0.1561], ["Si", 0.0, 0.3333, 0.1561], ["C", 1.0, 0.5, 0.169], ["C", 0.1667, 0.8333, 0.169], ["C", 0.0, 0.0, 0.169], ["C", 0.1667, 0.3333, 0.169], ["C", 0.3333, 0.6667, 0.169], ["C", 0.3333, 0.1667, 0.169], ["C", 0.5, 0.5, 0.169], ["C", 0.6667, 0.8333, 0.169], ["C", 0.5, 1.0, 0.169], ["C", 0.6667, 0.3333, 0.169], ["C", 0.8333, 0.6667, 0.169], ["C", 0.8333, 0.1667, 0.169], ["Si", 1.0, 0.5, 0.2081], ["Si", 0.1667, 0.8333, 0.2081], ["Si", 0.0, 0.0, 0.2081], ["Si", 0.1667, 0.3333, 0.2081], ["Si", 0.3333, 0.6667, 0.2081], ["Si", 0.3333, 0.1667, 0.2081], ["Si", 0.5, 0.5, 0.2081], ["Si", 0.6667, 0.8333, 0.2081], ["Si", 0.5, 1.0, 0.2081], ["Si", 0.6667, 0.3333, 0.2081], ["Si", 0.8333, 0.6667, 0.2081], ["Si", 0.8333, 0.1667, 0.2081], ["C", 0.1667, 0.6667, 0.2212], ["C", 0.3333, 0.0, 0.2212], ["C", 0.1667, 0.1667, 0.2212], ["C", 0.3333, 0.5, 0.2212], ["C", 0.5, 0.8333, 0.2212], ["C", 0.5, 0.3333, 0.2212], ["C", 0.6667, 0.6667, 0.2212], ["C", 0.8333, 0.0, 0.2212], ["C", 0.6667, 0.1667, 0.2212], ["C", 0.8333, 0.5, 0.2212], ["C", 0.0, 0.8333, 0.2212], ["C", 0.0, 0.3333, 0.2212], ["H", 0.1667, 0.6667, 0.2433], ["H", 0.3333, 0.0, 0.2433], ["H", 0.1667, 0.1667, 0.2433], ["H", 0.3333, 0.5, 0.2433], ["H", 0.5, 0.8333, 0.2433], ["H", 0.5, 0.3333, 0.2433], ["H", 0.6667, 0.6667, 0.2433], ["H", 0.8333, 0.0, 0.2433], ["H", 0.6667, 0.1667, 0.2433], ["H", 0.8333, 0.5, 0.2433], ["H", 0.0, 0.8333, 0.2433], ["H", 0.0, 0.3333, 0.2433], ["Sr", 0.2843, 0.3269, 0.8306], ["Al", 0.1551, 0.726, 0.8914], ["O", 0.9973, 0.8877, 0.721], ["O", 0.4882, 0.7339, 0.7461], ["O", 0.3405, 0.1858, 0.6014], ["O", 0.1402, 0.4514, 0.8434], ["Sr", 0.9115, 0.6715, 0.7934], ["O", 0.5209, 0.512, 0.9658], ["O", 0.1099, 0.3704, 0.7856], ["O", 0.9597, 0.111, 0.8212], ["O", 0.2833, 0.8272, 0.9188], ["O", 0.2994, 0.0936, 0.8524], ["Sr", 0.8219, 0.2111, 0.7805], ["Al", 0.3192, 0.8172, 0.9528], ["Sr", 0.6333, 0.662, 0.8616], ["O", 0.7195, 0.5924, 0.7554], ["O", 0.5437, 0.1595, 0.8899], ["Sr", 0.3232, 0.8742, 0.6398], ["Al", 0.5235, 0.6892, 0.6132], ["Al", 0.6316, 0.9697, 0.8218], ["O", 0.5264, 0.3895, 0.8644], ["Al", 0.773, 0.2619, 0.7187], ["O", 0.6488, 0.3389, 0.6029], ["Sr", 0.7616, 0.8612, 0.7414], ["O", 0.2149, 0.266, 0.6777], ["O", 0.6305, 0.1305, 0.8157], ["Al", 0.3916, 0.6033, 0.7203], ["Sr", 0.1568, 0.5952, 0.7536], ["Al", 0.9921, 0.3395, 0.615], ["O", 0.0824, 0.8409, 0.8858], ["Sr", 0.4226, 0.9225, 0.7315], ["O", 0.9096, 0.2608, 0.8735], ["Al", 0.0225, 0.8459, 0.6148], ["Sr", 0.137, 0.9653, 0.9332], ["O", 0.45, 0.8544, 0.8311], ["O", 0.7211, 0.9759, 0.8546], ["O", 0.0716, 0.8467, 0.6487], ["O", 0.9262, 0.4181, 0.7329], ["O", 0.8098, 0.1271, 0.9664], ["Sr", 0.0112, 0.9911, 0.6771], ["O", 0.4872, 0.3778, 0.6506], ["O", 0.5298, 0.0009, 0.6014], ["O", 0.4848, 0.1319, 0.6467], ["O", 0.3024, 0.197, 0.9058], ["Al", 0.2278, 0.3248, 0.7656], ["O", 0.0349, 0.3859, 0.6485], ["O", 0.7687, 0.7426, 0.8203], ["O", 0.3387, 0.6768, 0.9667], ["O", 0.7436, 0.031, 0.6492], ["O", 0.7277, 0.3277, 0.6885], ["Al", 0.135, 0.194, 0.9004], ["Al", 0.0975, 0.9653, 0.7516], ["O", 0.6712, 0.8519, 0.5998], ["Al", 0.5495, 0.1848, 0.6804], ["O", 0.3584, 0.6775, 0.6013], ["O", 0.2712, 0.6589, 0.7078], ["Al", 0.0739, 0.4671, 0.8112], ["Al", 0.1117, 0.9672, 0.858], ["Sr", 0.3011, 0.946, 0.8086], ["O", 0.6852, 0.3479, 0.9653], ["O", 0.583, 0.7545, 0.9088], ["Sr", 0.0763, 0.3715, 0.6961], ["Sr", 0.8486, 0.5471, 0.936], ["O", 0.173, 0.8244, 0.9687], ["Al", 0.6968, 0.0065, 0.6838], ["O", 0.8303, 0.1356, 0.7075], ["Al", 0.6169, 0.676, 0.6754], ["O", 0.0031, 0.9886, 0.601], ["Al", 0.8871, 0.9281, 0.8078], ["Al", 0.3995, 0.3411, 0.6838], ["O", 0.9514, 0.9115, 0.7754], ["Al", 0.6932, 0.0205, 0.6159], ["Sr", 0.5508, 0.6441, 0.7886], ["O", 0.8514, 0.7249, 0.9658], ["O", 0.64, 0.1814, 0.7449], ["Sr", 0.8623, 0.6152, 0.7142], ["O", 0.198, 0.8753, 0.7612], ["O", 0.0055, 0.0887, 0.9258], ["O", 0.5062, 0.5275, 0.6], ["O", 0.7165, 0.934, 0.7939], ["O", 0.7641, 0.6508, 0.6727], ["O", 0.1379, 0.3303, 0.5989], ["O", 0.981, 0.4835, 0.5999], ["Al", 0.0744, 0.4312, 0.877], ["O", 0.4759, 0.9764, 0.9661], ["O", 0.1775, 0.3497, 0.9654], ["Sr", 0.8162, 0.5127, 0.6412], ["O", 0.17, 0.8389, 0.5992], ["O", 0.8613, 0.6882, 0.6016], ["O", 0.1713, 0.3752, 0.8995], ["O", 0.8393, 0.1762, 0.5996], ["O", 0.1999, 0.6555, 0.807], ["O", 0.0479, 0.0874, 0.8708], ["Sr", 0.4999, 0.1842, 0.9368], ["Sr", 0.5043, 0.9099, 0.8823], ["O", 0.5409, 0.0195, 0.6898], ["O", 0.6797, 0.8405, 0.6938], ["Sr", 0.5222, 0.3336, 0.7492], ["O", 0.4438, 0.2289, 0.7024], ["O", 0.3093, 0.1398, 0.9671], ["O", 0.4272, 0.5896, 0.8345], ["O", 0.0223, 0.5395, 0.899], ["O", 0.2636, 0.4421, 0.7376], ["O", 0.0541, 0.8969, 0.8256], ["Sr", 0.3856, 0.5313, 0.9296], ["Al", 0.3158, 0.6666, 0.8359], ["O", 0.8983, 0.4355, 0.8104], ["Sr", 0.289, 0.4272, 0.6375], ["Sr", 0.7635, 0.9008, 0.9397], ["Al", 0.4864, 0.2604, 0.6244], ["O", 0.3856, 0.3804, 0.7858], ["O", 0.5092, 0.6808, 0.6481], ["Sr", 0.7214, 0.3115, 0.8486], ["Sr", 0.9805, 0.308, 0.9365], ["Al", 0.4223, 0.2133, 0.8771], ["O", 0.1934, 0.1548, 0.7546], ["Al", 0.9051, 0.1131, 0.8549], ["O", 0.4759, 0.531, 0.6973], ["O", 0.9975, 0.5051, 0.9657], ["O", 0.2642, 0.6967, 0.8695]]}, "structure_after_r2scan": {"lattice_angstrom": [[9.228, 5.328, 0.0], [-9.228, 5.328, 0.0], [0.0, 0.0, 48.388]], "sites_fractional": [["Si", 0.9962, 0.5003, 0.5659], ["Si", 0.1699, 0.8359, 0.5654], ["Si", 0.0026, 0.0006, 0.567], ["Si", 0.163, 0.333, 0.5654], ["Si", 0.3348, 0.6677, 0.5668], ["Si", 0.3339, 0.1702, 0.5673], ["Si", 0.5001, 0.5031, 0.5661], ["Si", 0.6696, 0.8376, 0.5645], ["Si", 0.5042, 0.0006, 0.5669], ["Si", 0.6626, 0.3358, 0.5683], ["Si", 0.8383, 0.6711, 0.5671], ["Si", 0.8343, 0.1705, 0.5643], ["C", 0.1673, 0.6666, 0.554], ["C", 0.3378, 0.0034, 0.5541], ["C", 0.1668, 0.1676, 0.5537], ["C", 0.3319, 0.5002, 0.5534], ["C", 0.5006, 0.8339, 0.5527], ["C", 0.4998, 0.3363, 0.5536], ["C", 0.6699, 0.67, 0.5537], ["C", 0.8361, 0.0034, 0.5533], ["C", 0.6668, 0.1705, 0.5538], ["C", 0.83, 0.5009, 0.554], ["C", 0.0024, 0.8353, 0.5526], ["C", 0.9988, 0.3354, 0.5521], ["Si", 0.1669, 0.6663, 0.5146], ["Si", 0.3345, 0.0009, 0.5148], ["Si", 0.1668, 0.1665, 0.5147], ["Si", 0.3329, 0.4998, 0.5145], ["Si", 0.4995, 0.8332, 0.5142], ["Si", 0.5, 0.3338, 0.5147], ["Si", 0.6675, 0.667, 0.5145], ["Si", 0.8341, 0.0004, 0.5142], ["Si", 0.6663, 0.1678, 0.5146], ["Si", 0.8321, 0.4999, 0.5148], ["Si", 0.0002, 0.8336, 0.5143], ["Si", 0.9996, 0.3337, 0.5138], ["C", 0.1667, 0.5, 0.5014], ["C", 0.3333, 0.8333, 0.5014], ["C", 0.1667, 1.0, 0.5014], ["C", 0.3333, 0.3333, 0.5014], ["C", 0.5, 0.6667, 0.5014], ["C", 0.5, 0.1667, 0.5014], ["C", 0.6667, 0.5, 0.5014], ["C", 0.8333, 0.8333, 0.5014], ["C", 0.6667, 1.0, 0.5014], ["C", 0.8333, 0.3333, 0.5014], ["C", 0.0, 0.6667, 0.5014], ["C", 0.0, 0.1667, 0.5014], ["Si", 0.1667, 0.5, 0.4623], ["Si", 0.3333, 0.8333, 0.4623], ["Si", 0.1667, 1.0, 0.4623], ["Si", 0.3333, 0.3333, 0.4623], ["Si", 0.5, 0.6667, 0.4623], ["Si", 0.5, 0.1667, 0.4623], ["Si", 0.6667, 0.5, 0.4623], ["Si", 0.8333, 0.8333, 0.4623], ["Si", 0.6667, 1.0, 0.4623], ["Si", 0.8333, 0.3333, 0.4623], ["Si", 0.0, 0.6667, 0.4623], ["Si", 0.0, 0.1667, 0.4623], ["C", 0.1667, 0.6667, 0.4492], ["C", 0.3333, 0.0, 0.4492], ["C", 0.1667, 0.1667, 0.4492], ["C", 0.3333, 0.5, 0.4492], ["C", 0.5, 0.8333, 0.4492], ["C", 0.5, 0.3333, 0.4492], ["C", 0.6667, 0.6667, 0.4492], ["C", 0.8333, 0.0, 0.4492], ["C", 0.6667, 0.1667, 0.4492], ["C", 0.8333, 0.5, 0.4492], ["C", 0.0, 0.8333, 0.4492], ["C", 0.0, 0.3333, 0.4492], ["Si", 0.1667, 0.6667, 0.4102], ["Si", 0.3333, 0.0, 0.4102], ["Si", 0.1667, 0.1667, 0.4102], ["Si", 0.3333, 0.5, 0.4102], ["Si", 0.5, 0.8333, 0.4102], ["Si", 0.5, 0.3333, 0.4102], ["Si", 0.6667, 0.6667, 0.4102], ["Si", 0.8333, 0.0, 0.4102], ["Si", 0.6667, 0.1667, 0.4102], ["Si", 0.8333, 0.5, 0.4102], ["Si", 0.0, 0.8333, 0.4102], ["Si", 0.0, 0.3333, 0.4102], ["C", 1.0, 0.5, 0.3973], ["C", 0.1667, 0.8333, 0.3973], ["C", 0.0, 0.0, 0.3973], ["C", 0.1667, 0.3333, 0.3973], ["C", 0.3333, 0.6667, 0.3973], ["C", 0.3333, 0.1667, 0.3973], ["C", 0.5, 0.5, 0.3973], ["C", 0.6667, 0.8333, 0.3973], ["C", 0.5, 1.0, 0.3973], ["C", 0.6667, 0.3333, 0.3973], ["C", 0.8333, 0.6667, 0.3973], ["C", 0.8333, 0.1667, 0.3973], ["Si", 1.0, 0.5, 0.3582], ["Si", 0.1667, 0.8333, 0.3582], ["Si", 0.0, 0.0, 0.3582], ["Si", 0.1667, 0.3333, 0.3582], ["Si", 0.3333, 0.6667, 0.3582], ["Si", 0.3333, 0.1667, 0.3582], ["Si", 0.5, 0.5, 0.3582], ["Si", 0.6667, 0.8333, 0.3582], ["Si", 0.5, 1.0, 0.3582], ["Si", 0.6667, 0.3333, 0.3582], ["Si", 0.8333, 0.6667, 0.3582], ["Si", 0.8333, 0.1667, 0.3582], ["C", 0.1667, 0.6667, 0.3452], ["C", 0.3333, 0.0, 0.3452], ["C", 0.1667, 0.1667, 0.3452], ["C", 0.3333, 0.5, 0.3452], ["C", 0.5, 0.8333, 0.3452], ["C", 0.5, 0.3333, 0.3452], ["C", 0.6667, 0.6667, 0.3452], ["C", 0.8333, 0.0, 0.3452], ["C", 0.6667, 0.1667, 0.3452], ["C", 0.8333, 0.5, 0.3452], ["C", 0.0, 0.8333, 0.3452], ["C", 0.0, 0.3333, 0.3452], ["H", 0.1667, 0.6667, 0.3231], ["H", 0.3333, 0.0, 0.3231], ["H", 0.1667, 0.1667, 0.3231], ["H", 0.3333, 0.5, 0.3231], ["H", 0.5, 0.8333, 0.3231], ["H", 0.5, 0.3333, 0.3231], ["H", 0.6667, 0.6667, 0.3231], ["H", 0.8333, 0.0, 0.3231], ["H", 0.6667, 0.1667, 0.3231], ["H", 0.8333, 0.5, 0.3231], ["H", 0.0, 0.8333, 0.3231], ["H", 0.0, 0.3333, 0.3231], ["Si", 0.9977, 0.4974, 0.9983], ["Si", 0.1693, 0.8284, 0.0018], ["Si", 0.0032, 0.0007, 0.0076], ["Si", 0.166, 0.3346, 0.9981], ["Si", 0.331, 0.6583, 0.0005], ["Si", 0.3284, 0.1592, 0.9988], ["Si", 0.4988, 0.4954, 0.9976], ["Si", 0.6628, 0.8278, 0.0086], ["Si", 0.4957, 0.997, 0.999], ["Si", 0.6684, 0.3352, 0.9977], ["Si", 0.8355, 0.6751, 0.9979], ["Si", 0.8242, 0.1576, 0.9988], ["C", 0.1658, 0.6606, 0.0137], ["C", 0.3328, 0.9969, 0.0138], ["C", 0.1669, 0.1686, 0.0131], ["C", 0.334, 0.4965, 0.0128], ["C", 0.4976, 0.8316, 0.0132], ["C", 0.498, 0.3292, 0.0115], ["C", 0.6659, 0.663, 0.0129], ["C", 0.8325, 0.996, 0.014], ["C", 0.6628, 0.1642, 0.0119], ["C", 0.8333, 0.5046, 0.0115], ["C", 0.0026, 0.8332, 0.0134], ["C", 0.9944, 0.3276, 0.0117], ["Si", 0.1662, 0.6644, 0.052], ["Si", 0.3345, 0.0004, 0.0521], ["Si", 0.1677, 0.168, 0.0525], ["Si", 0.3327, 0.4987, 0.0515], ["Si", 0.4986, 0.833, 0.0529], ["Si", 0.4995, 0.3321, 0.0508], ["Si", 0.666, 0.6644, 0.0526], ["Si", 0.8337, 0.0004, 0.0538], ["Si", 0.6656, 0.1674, 0.0512], ["Si", 0.8331, 0.5008, 0.0509], ["Si", 0.0008, 0.8326, 0.0529], ["Si", 0.9987, 0.333, 0.0509], ["C", 0.1667, 0.5, 0.0649], ["C", 0.3333, 0.8333, 0.0649], ["C", 0.1667, 1.0, 0.0649], ["C", 0.3333, 0.3333, 0.0649], ["C", 0.5, 0.6667, 0.0649], ["C", 0.5, 0.1667, 0.0649], ["C", 0.6667, 0.5, 0.0649], ["C", 0.8333, 0.8333, 0.0649], ["C", 0.6667, 1.0, 0.0649], ["C", 0.8333, 0.3333, 0.0649], ["C", 0.0, 0.6667, 0.0649], ["C", 0.0, 0.1667, 0.0649], ["Si", 0.1667, 0.5, 0.1041], ["Si", 0.3333, 0.8333, 0.1041], ["Si", 0.1667, 1.0, 0.1041], ["Si", 0.3333, 0.3333, 0.1041], ["Si", 0.5, 0.6667, 0.1041], ["Si", 0.5, 0.1667, 0.1041], ["Si", 0.6667, 0.5, 0.1041], ["Si", 0.8333, 0.8333, 0.1041], ["Si", 0.6667, 1.0, 0.1041], ["Si", 0.8333, 0.3333, 0.1041], ["Si", 0.0, 0.6667, 0.1041], ["Si", 0.0, 0.1667, 0.1041], ["C", 0.1667, 0.6667, 0.1171], ["C", 0.3333, 0.0, 0.1171], ["C", 0.1667, 0.1667, 0.1171], ["C", 0.3333, 0.5, 0.1171], ["C", 0.5, 0.8333, 0.1171], ["C", 0.5, 0.3333, 0.1171], ["C", 0.6667, 0.6667, 0.1171], ["C", 0.8333, 0.0, 0.1171], ["C", 0.6667, 0.1667, 0.1171], ["C", 0.8333, 0.5, 0.1171], ["C", 0.0, 0.8333, 0.1171], ["C", 0.0, 0.3333, 0.1171], ["Si", 0.1667, 0.6667, 0.1561], ["Si", 0.3333, 0.0, 0.1561], ["Si", 0.1667, 0.1667, 0.1561], ["Si", 0.3333, 0.5, 0.1561], ["Si", 0.5, 0.8333, 0.1561], ["Si", 0.5, 0.3333, 0.1561], ["Si", 0.6667, 0.6667, 0.1561], ["Si", 0.8333, 0.0, 0.1561], ["Si", 0.6667, 0.1667, 0.1561], ["Si", 0.8333, 0.5, 0.1561], ["Si", 0.0, 0.8333, 0.1561], ["Si", 0.0, 0.3333, 0.1561], ["C", 1.0, 0.5, 0.169], ["C", 0.1667, 0.8333, 0.169], ["C", 0.0, 0.0, 0.169], ["C", 0.1667, 0.3333, 0.169], ["C", 0.3333, 0.6667, 0.169], ["C", 0.3333, 0.1667, 0.169], ["C", 0.5, 0.5, 0.169], ["C", 0.6667, 0.8333, 0.169], ["C", 0.5, 1.0, 0.169], ["C", 0.6667, 0.3333, 0.169], ["C", 0.8333, 0.6667, 0.169], ["C", 0.8333, 0.1667, 0.169], ["Si", 1.0, 0.5, 0.2081], ["Si", 0.1667, 0.8333, 0.2081], ["Si", 0.0, 0.0, 0.2081], ["Si", 0.1667, 0.3333, 0.2081], ["Si", 0.3333, 0.6667, 0.2081], ["Si", 0.3333, 0.1667, 0.2081], ["Si", 0.5, 0.5, 0.2081], ["Si", 0.6667, 0.8333, 0.2081], ["Si", 0.5, 1.0, 0.2081], ["Si", 0.6667, 0.3333, 0.2081], ["Si", 0.8333, 0.6667, 0.2081], ["Si", 0.8333, 0.1667, 0.2081], ["C", 0.1667, 0.6667, 0.2212], ["C", 0.3333, 0.0, 0.2212], ["C", 0.1667, 0.1667, 0.2212], ["C", 0.3333, 0.5, 0.2212], ["C", 0.5, 0.8333, 0.2212], ["C", 0.5, 0.3333, 0.2212], ["C", 0.6667, 0.6667, 0.2212], ["C", 0.8333, 0.0, 0.2212], ["C", 0.6667, 0.1667, 0.2212], ["C", 0.8333, 0.5, 0.2212], ["C", 0.0, 0.8333, 0.2212], ["C", 0.0, 0.3333, 0.2212], ["H", 0.1667, 0.6667, 0.2433], ["H", 0.3333, 0.0, 0.2433], ["H", 0.1667, 0.1667, 0.2433], ["H", 0.3333, 0.5, 0.2433], ["H", 0.5, 0.8333, 0.2433], ["H", 0.5, 0.3333, 0.2433], ["H", 0.6667, 0.6667, 0.2433], ["H", 0.8333, 0.0, 0.2433], ["H", 0.6667, 0.1667, 0.2433], ["H", 0.8333, 0.5, 0.2433], ["H", 0.0, 0.8333, 0.2433], ["H", 0.0, 0.3333, 0.2433], ["Sr", 0.2453, 0.2733, 0.8305], ["Al", 0.1326, 0.6881, 0.8915], ["O", 0.9746, 0.8328, 0.7222], ["O", 0.4667, 0.6958, 0.7462], ["O", 0.3395, 0.1801, 0.6006], ["O", 0.1087, 0.4158, 0.8438], ["Sr", 0.859, 0.6044, 0.7926], ["O", 0.5191, 0.5125, 0.965], ["O", 0.0786, 0.3238, 0.7856], ["O", 0.9419, 0.0627, 0.8221], ["O", 0.2645, 0.7851, 0.9183], ["O", 0.264, 0.0375, 0.8531], ["Sr", 0.7952, 0.1643, 0.78], ["Al", 0.3146, 0.8043, 0.9522], ["Sr", 0.5996, 0.6136, 0.8606], ["O", 0.6789, 0.5437, 0.755], ["O", 0.5139, 0.1131, 0.8899], ["Sr", 0.3177, 0.8628, 0.6397], ["Al", 0.5194, 0.6835, 0.6136], ["Al", 0.6111, 0.9195, 0.8202], ["O", 0.4976, 0.3374, 0.8628], ["Al", 0.7558, 0.2344, 0.7195], ["O", 0.6451, 0.3338, 0.6024], ["Sr", 0.7386, 0.8086, 0.7433], ["O", 0.1981, 0.244, 0.6768], ["O", 0.6111, 0.0819, 0.8163], ["Al", 0.3697, 0.5645, 0.7208], ["Sr", 0.1366, 0.5623, 0.7535], ["Al", 0.9883, 0.3344, 0.6146], ["O", 0.0456, 0.7931, 0.8893], ["Sr", 0.4096, 0.8867, 0.7315], ["O", 0.8774, 0.2088, 0.8729], ["Al", 0.0194, 0.8434, 0.6147], ["Sr", 0.1173, 0.9379, 0.9342], ["O", 0.4294, 0.7979, 0.8265], ["O", 0.6956, 0.9191, 0.8533], ["O", 0.0621, 0.8331, 0.6485], ["O", 0.9063, 0.3905, 0.7337], ["O", 0.798, 0.1081, 0.967], ["Sr", 0.9993, 0.9615, 0.6808], ["O", 0.4709, 0.3608, 0.65], ["O", 0.5281, 0.9972, 0.6005], ["O", 0.4821, 0.1203, 0.6458], ["O", 0.2761, 0.1564, 0.9051], ["Al", 0.1949, 0.278, 0.7653], ["O", 0.0235, 0.3812, 0.6482], ["O", 0.7274, 0.6876, 0.8187], ["O", 0.3404, 0.6701, 0.9668], ["O", 0.7301, 0.0136, 0.6493], ["O", 0.7107, 0.3021, 0.6896], ["Al", 0.11, 0.1566, 0.9008], ["Al", 0.0764, 0.9192, 0.7523], ["O", 0.6664, 0.8464, 0.5995], ["Al", 0.5358, 0.1597, 0.6803], ["O", 0.3568, 0.6751, 0.6008], ["O", 0.2498, 0.6181, 0.7076], ["Al", 0.0419, 0.4213, 0.8108], ["Al", 0.0769, 0.9157, 0.8603], ["Sr", 0.2611, 0.8841, 0.81], ["O", 0.6809, 0.3398, 0.9643], ["O", 0.5613, 0.7224, 0.9081], ["Sr", 0.0561, 0.3443, 0.6955], ["Sr", 0.849, 0.5394, 0.9354], ["O", 0.1722, 0.8148, 0.9686], ["Al", 0.6822, 0.9817, 0.6839], ["O", 0.8147, 0.1135, 0.7069], ["Al", 0.6034, 0.655, 0.6756], ["O", 0.0011, 0.9852, 0.6003], ["Al", 0.8658, 0.8758, 0.8089], ["Al", 0.3824, 0.3164, 0.683], ["O", 0.9335, 0.8545, 0.7769], ["Al", 0.6882, 0.0151, 0.616], ["Sr", 0.5074, 0.5928, 0.7889], ["O", 0.85, 0.7198, 0.9652], ["O", 0.6186, 0.1463, 0.7445], ["Sr", 0.8248, 0.5666, 0.7136], ["O", 0.1968, 0.8518, 0.7609], ["O", 0.9863, 0.0616, 0.9276], ["O", 0.5033, 0.5244, 0.5996], ["O", 0.703, 0.8933, 0.7924], ["O", 0.7489, 0.6282, 0.6717], ["O", 0.1358, 0.3288, 0.5987], ["O", 0.9787, 0.4787, 0.5992], ["Al", 0.0376, 0.3783, 0.8768], ["O", 0.4702, 0.9682, 0.9651], ["O", 0.1738, 0.3407, 0.9654], ["Sr", 0.8214, 0.5102, 0.6396], ["O", 0.1673, 0.8378, 0.5989], ["O", 0.86, 0.6856, 0.6009], ["O", 0.1464, 0.3363, 0.8987], ["O", 0.8356, 0.1709, 0.5995], ["O", 0.1694, 0.6075, 0.8057], ["O", 0.0171, 0.0392, 0.8728], ["Sr", 0.49, 0.1766, 0.9356], ["Sr", 0.4815, 0.8722, 0.8802], ["O", 0.5212, 0.9899, 0.6886], ["O", 0.6711, 0.8189, 0.6945], ["Sr", 0.486, 0.2831, 0.7494], ["O", 0.4237, 0.2005, 0.701], ["O", 0.3021, 0.1317, 0.9665], ["O", 0.3874, 0.5336, 0.8356], ["O", 0.0024, 0.4985, 0.8982], ["O", 0.2444, 0.4032, 0.7381], ["O", 0.0085, 0.8377, 0.8289], ["Sr", 0.3641, 0.5098, 0.9297], ["Al", 0.2841, 0.6199, 0.8352], ["O", 0.8654, 0.3855, 0.8098], ["Sr", 0.2807, 0.4191, 0.6384], ["Sr", 0.7413, 0.8723, 0.9389], ["Al", 0.4823, 0.2506, 0.6242], ["O", 0.3489, 0.325, 0.7862], ["O", 0.5007, 0.6693, 0.6483], ["Sr", 0.6917, 0.2653, 0.8479], ["Sr", 0.9708, 0.2877, 0.9378], ["Al", 0.3918, 0.1637, 0.8764], ["O", 0.1506, 0.1087, 0.7521], ["Al", 0.8765, 0.0607, 0.855], ["O", 0.4597, 0.5059, 0.6965], ["O", 0.9968, 0.4975, 0.9651], ["O", 0.2382, 0.686, 0.8653]]}, "definitions": "The barrier for holes is the channel's valence edge less the insulator's, and that for electrons is the insulator's conduction edge less the channel's. By our own rule, the glass's valence edge passes over one filled level for every 20 anions, which in oxides usually puts it 0.2 to 0.7 eV under the highest, and with nitrogen can put it further. Its conduction edge passes over up to as many empty levels that are spread over fewer than ten atoms.", "run_times": ["r²SCAN and HSE06 on the channel's crystal (8 atoms): 8 s on 16 vCPUs (Intel Xeon).", "melt, quench and vibrations of the glass with PET-MAD, 6 runs (108 atoms): 1,453 to 2,055 s each on 4 vCPUs (AMD EPYC).", "r²SCAN relaxation of the glass in the DFT code, 6 runs (108 atoms): 130 to 742 s each on 16 vCPUs (AMD EPYC).", "levels of the glass in the DFT code, once with HSE06 and twice with dielectric-dependent PBE0, 6 runs (108 atoms): 203 to 327 s each on 16 vCPUs (AMD EPYC).", "melt and quench of the insulator on the channel with PET-MAD, 10 runs (288 atoms): 897 to 3,015 s each on 16 vCPUs (AMD EPYC, Intel Xeon).", "r²SCAN relaxation of the stack in the DFT code, 10 runs (384 atoms): 194 to 441 s each on 16 vCPUs (AMD EPYC, Intel Xeon)."]}